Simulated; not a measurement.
{"formula": "Mg14ZnFeO16", "space_group": "Pmmm", "property": "Bader charges", "method": {"name": "r²SCAN+U (U = 2.5 eV on Fe), with Bader's analysis of the density", "program": "our DFT code", "known_error": "In our tests on over 100 crystals, our DFT code's and VASP's mean charges of an element differed by 0.01 e in the median, and by about 0.3 e at most, in perchlorates, where our DFT code's match a calculation with all the electrons."}, "notes": ["Sites are numbered by element in the order of the structure's list, and are given only where an element's atoms differ by 0.05 e or more.", "A Bader charge is not an oxidation state: in a salt it's usually smaller, and in an alloy it also counts how the atoms share the space.", "Our own script averages the atoms' charges, and gives any maximum of the density on a bond between two like atoms of a non-metal or metalloid to those atoms.", "The remaining notes are on the crystal's structure and ground state.", "In our tests on oxides, the gap in r²SCAN with a U missed measured ones by 0.5 eV on average, and was about as often too wide as too narrow.", "r²SCAN+U can choose the wrong magnetic order, or give one to a crystal that really has none."], "caution": "The crystal's structure or ground state is in some doubt; see the notes after the results.", "structure": {"cell": {"a": 4.205, "b": 8.451, "c": 8.458}, "sites": [["Mg", "1a", 0, 0, 0], ["Mg", "1e", 0, 0.5, 0], ["Mg", "2o", 0.5, 0.2495, 0], ["Mg", "2p", 0.5, 0.2471, 0.5], ["Mg", "2s", 0.5, 0, 0.2496], ["Mg", "2t", 0.5, 0.5, 0.2474], ["Mg", "4u", 0, 0.2499, 0.25], ["Zn", "1c", 0, 0, 0.5], ["Fe", "1g", 0, 0.5, 0.5], ["O", "1b", 0.5, 0, 0], ["O", "1d", 0.5, 0, 0.5], ["O", "1f", 0.5, 0.5, 0], ["O", "1h", 0.5, 0.5, 0.5], ["O", "2m", 0, 0.2496, 0], ["O", "2n", 0, 0.2462, 0.5], ["O", "2q", 0, 0, 0.2456], ["O", "2r", 0, 0.5, 0.2438], ["O", "4v", 0.5, 0.2503, 0.251]], "relaxed_in": "r²SCAN+U (U = 2.5 eV on Fe)", "starting_structure": "a calculated one from the Materials Project"}, "values": {"mean_charges_e": {"Mg": 1.74, "Zn": 1.3, "Fe": 1.39, "O": -1.69}, "charges_of_unlike_sites_e": {"O1": -1.74, "O2": -1.6, "O3": -1.74, "O4": -1.62, "O5": -1.74, "O6": -1.61, "O7": -1.68, "O8": -1.69, "O9": -1.74}, "mean_basin_volumes_Å3": {"Mg": 4.5, "Zn": 8.4, "Fe": 9.0, "O": 13.8}}, "ground_state": {"method": "r²SCAN+U", "program": "our DFT code", "energy_above_hull_meV_per_atom": 10, "magnetic_order": "antiferromagnetic"}, "notes_on_the_results": {"notes": ["The remaining notes are on the crystal's structure and ground state.", "The lowest calculated mixture of competing phases rests on the fitted energy of Fe, with which that metal's compounds are usually off by 0.1 eV for each of its atoms, and seldom by over 0.3. Alloys and other metal-rich compounds of Fe are left out in r²SCAN+U, and one of them might lower the mixture.", "The electrons with a U may settle in several states, and the search for others didn't end, so a lower one may have been missed."]}, "run_times": {"this_property": ["Our DFT code, r²SCAN+U single point with Bader charges (64 atoms, 96 k-points, spin-polarised): 4.7 min on 16 vCPUs (Intel Xeon)."]}}